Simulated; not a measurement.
{"formula": "CdSbI", "space_group": "P2_1/m", "property": "band gap under pressure", "method": {"name": "r²SCAN+rVV10, from cells of slightly less and more volume with the shape and atoms relaxed, at 0 K", "program": "dft", "known_error": "In our tests of r²SCAN on nine mostly stiff crystals without moments, the gap's dE/d ln V was on average 1.0 eV from the measured one and its dE/dP 7 meV per GPa, though a soft crystal's error per GPa can be many times that."}, "notes": ["Its molecules, chains or layers are only weakly bound to one another, so the modulus, and any slope per GPa, is rough.", "The slopes leave out spin–orbit coupling, which can change them."], "caution": "The crystal's structure or ground state is in some doubt; see the notes after the results.", "structure": {"cell": {"a": 4.903, "b": 4.283, "c": 10.977, "beta": 100.02}, "sites": [["Cd", "2e", 0.0394, 0.25, 0.2127], ["Sb", "2e", 0.4992, 0.25, 0.0851], ["I", "2e", 0.7889, 0.25, 0.6229]], "relaxed_in": "r²SCAN+rVV10", "starting_structure": "a calculated one from the Alexandria database"}, "values": {"gap_slope_with_pressure_meV_per_GPa": 531, "gap_slope_with_log_volume_eV": -5.81, "least_direct_gap_slope_with_log_volume_eV": -5.81, "hydrostatic_bulk_modulus_GPa": 11.0}, "ground_state": {"method": "r²SCAN+rVV10", "program": "dft", "energy_above_hull_meV_per_atom": 40, "band_gap_eV": 0.61, "band_gap_with_spin_orbit_eV": 0.54, "magnetic_order": "none"}, "notes_on_the_results": {"notes": ["With 2% less and more volume (steps of 0.02 in ln V), and the shape and atoms relaxed, the pressure changes by +0.23 and −0.21 GPa, which is a bulk modulus of 11.0 GPa. Each 1% of volume changes a by 0.27%, b by 0.10% and c by 0.74%, and the angles too.", "The r²SCAN+rVV10 gap changes by +124 meV when squeezed and by −108 meV when stretched, so dE/d ln V is −5.81 eV and dE/dP is 530.9 meV per GPa.", "The gap stays direct, so the least direct gap has nearly the same slope.", "The remaining notes are on the crystal's structure and ground state.", "At its size, the gap in r²SCAN+rVV10 is typically 20 to 40% too narrow, by our tests, and can be under half the real one."]}, "run_times": {"this_property": ["r²SCAN+rVV10 relaxation in a fixed cell, 9 runs (6 atoms, 180 k-points): from 9 s (1 step) to 28 s (6 steps) on 16 vCPUs (Intel Xeon), summing to 2.7 min.", "r²SCAN+rVV10 single point with band energies, 3 runs (6 atoms, 96 k-points, bands at 41 k-points): 18 s each on 4 vCPUs (Intel Xeon), summing to 54 s.", "Together these used 46 vCPU-minutes."]}}